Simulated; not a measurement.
{"formula": "MgCoRuGe", "space_group": "F-43m", "property": "orbital make-up of the electronic states", "method": {"name": "r²SCAN, with Löwdin's projections of the states", "program": "our DFT code", "known_error": "In our tests on 61 crystals, our DFT code and VASP agreed within 0.05 eV on a centre and 1 point on a share nine times in ten, but another choice of orbitals often changes a share by 10 to 60% of itself, and typically moves a centre by 0.1 eV, or by 0.3 for an early metal's d and 0.7 for a metal's p."}, "notes": ["Our DFT code projects the states on free atoms' orbitals, made orthogonal by Löwdin's method, and our own script averages over energy, so counts and shares are approximate.", "A shell's centre is the mean energy of the middle 80% of its filled states, over all its element's atoms, and its marks are the means around their 10% and 90% points. Its count includes its share of the bonds, so a formally empty shell has one too.", "Energies are from the Fermi level, and states are counted down to −12 eV, or −17 for Ge 4s and Ge 4p. A shell may have gaps between its marks, so its centre is a mean and needn't be a level. Weight in a distant band can pull a mark far out, and the centre too.", "Densities of states are of both spins, and are converged to about 5%, except beside narrow peaks and in dips. Those at the Fermi level are averaged over about 0.1 eV, so beside a steep edge they take in its tail.", "The rest of the states lies in shells that aren't named, such as most elements' outer s, or in no orbital, as between the atoms. Most metals' empty p shells aren't projected on, so their neighbours' counts and shares take in part of that weight.", "The remaining notes are on the crystal's structure and ground state.", "r²SCAN puts the magnetic metals Cr, Fe and Co too low in energy beside many of their compounds, so one that has been made can seem unstable, most of all where that element is among its competing phases."], "caution": "The crystal's structure or ground state is in some doubt; see the notes after the results.", "values": {"filled_shells": {"Co 3d": {"electrons_per_atom": 8.0, "centre_eV": -1.6, "lower_mark_eV": -3.4, "upper_mark_eV": -0.6}, "Ru 4d": {"electrons_per_atom": 7.8, "centre_eV": -2.21, "lower_mark_eV": -4.8, "upper_mark_eV": -0.7}, "Ge 4s": {"electrons_per_atom": 1.4, "centre_eV": -9.74, "lower_mark_eV": -10.8, "upper_mark_eV": -6.1}, "Ge 4p": {"electrons_per_atom": 3.1, "centre_eV": -4.29, "lower_mark_eV": -6.1, "upper_mark_eV": -1.8}}, "states_at_the_fermi_level_per_eV_per_atom": 0.28, "mean_states_per_eV_per_atom_in_ranges_from_the_fermi_level": {"−1.5 to 0 eV": 1.38, "−0.3 to 0 eV": 0.34, "0 to 0.3 eV": 0.27, "0 to 1.5 eV": 0.4}, "shares_at_the_fermi_level_percent": {"Ru 4d": 37, "Co 3d": 33, "Ge 4p": 15, "Ge 4s": 2, "the rest": 14}, "states_at_the_fermi_level_per_eV_per_atom_of_its_element": {"Co 3d": 0.37, "Ru 4d": 0.41, "Ge 4s": 0.023, "Ge 4p": 0.17}}, "structure": {"cell": {"a": 5.942}, "sites": [["Mg", "4a", 0, 0, 0], ["Co", "4c", 0.25, 0.25, 0.25], ["Ru", "4d", 0.75, 0.75, 0.75], ["Ge", "4b", 0.5, 0.5, 0.5]], "relaxed_in": "r²SCAN", "starting_structure": "a calculated one from the Open Quantum Materials Database"}, "ground_state": {"method": "r²SCAN", "program": "our DFT code", "energy_above_hull_meV_per_atom": 166, "magnetic_order": "antiferromagnetic"}, "notes_on_the_results": {"notes": ["Within 1.5 eV of the Fermi level the density of states, per eV and atom and averaged over about 0.1 eV, is highest (2.09) at the lower end of that range. Within 1.5 eV of the Fermi level it is lowest (0.17) at +0.75 eV.", "The remaining notes are on the crystal's structure and ground state.", "Only some starts reach its moments, and DFT often gives such a metal moments that the real one lacks, so this one's may not be real."]}, "run_times": {"this_property": ["Our DFT code, r²SCAN single point with density of states, 2 runs (8 atoms, 10×10×10 k-mesh, 18×18×18 k-mesh for the density of states, spin-polarised): 52 to 73 s each on 16 vCPUs (AMD EPYC)."]}}